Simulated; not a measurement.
{"formula": "As2S3", "space_group": "P2_1/c", "property": "point defect", "of": {"defect": "Ge on As's site", "site": ["As", "4e", 0.3762, 0.179, 0.0129]}, "method": {"name": "HSE06 supercell at one k-point, with the atoms held where r²SCAN+rVV10 left them after a search in PBEsol, and corrected for its size", "program": "VASP 6.6.1, with our DFT code for the band gap and the permittivities, and pydefect 0.10.1 for the correction", "known_error": "Twenty donors' levels were 0.13 eV from measured ones on average, but the eight deeper than 0.1 eV were 0.3 off and the worst 1.2; it binds localised holes less deeply than our study in r²SCAN, by up to 2 eV in the widest gaps."}, "notes": ["Only the nearest neighbours are listed, so longer bonds may be left out.", "The remaining notes are on the crystal's structure and ground state.", "The gap in r²SCAN+rVV10 is typically 20 to 30% too narrow, by our tests."], "caution": "Some of these results are doubtful; see the notes after them.", "values": {"host_band_gap_eV": 2.72, "stable_charges": [1, 0, -1], "transition_levels": [{"charges": "+1/0", "above_valence_band_eV": 1.0, "below_conduction_band_eV": 1.72}, {"charges": "0/-1", "above_valence_band_eV": 1.1, "below_conduction_band_eV": 1.62}]}, "structure": {"cell": {"a": 4.28, "b": 9.634, "c": 12.196, "beta": 110.07}, "sites": [["As", "4e", 0.0992, 0.3075, 0.2342], ["As", "4e", 0.3762, 0.179, 0.0129], ["S", "4e", 0.0569, 0.7061, 0.1224], ["S", "4e", 0.1672, 0.1028, 0.1517], ["S", "4e", 0.3865, 0.6222, 0.9007]], "relaxed_in": "r²SCAN+rVV10", "starting_structure": "a measured one from the Crystallography Open Database"}, "ground_state": {"method": "r²SCAN+rVV10", "program": "our DFT code", "energy_above_hull_meV_per_atom": 0, "magnetic_order": "none"}, "notes_on_the_results": {"notes": ["Charges from +1 to −1 were calculated, in a supercell of 60 atoms whose images lie 9.6 Å apart. There, at one mean-value k-point, away from Γ, VASP relaxed eight defect structures with PBEsol, and then, with r²SCAN+rVV10, the best at each charge that the defect held. A relaxation stops, often at its first step in the second functional, once it is predicted to gain under 4 meV more in the first or 8 meV in the second, and that gain is counted. One that runs out of steps may have up to 50 meV left. The size correction (after Kumagai and Oba) uses a static permittivity of 5.7 to 12.7 by axis. Of two sites it is on the one that is lowest at a charge of −1, by 0.07 eV in PBEsol. Its other charges were started only there, and on another site its levels may differ.", "VASP then ran HSE06 on four of the defect's structures and on the perfect cell, with the atoms held. Those are the states that were stable in r²SCAN or might become so, and the hybrid hasn't tested any other charge. The valence-band top is the perfect cell's highest level, moved by r²SCAN's step from its k-point to the true top, and the gap of 2.7 eV is HSE06's by our DFT code.", "As the Fermi level rises through the gap, the defect's charge goes from +1 to 0, then −1. (+1/0) lies 1.00 eV above the valence-band top and 1.72 eV below the conduction-band bottom. (0/−1) lies 1.10 eV above the valence-band top and 1.62 eV below the conduction-band bottom.", "Counting from the valence-band top, the study from r²SCAN+rVV10's energies, in the same gap, has (+1/0) unsettled at 0.80 eV; (0/−1) at 1.09 eV. That study's energy at a charge of 0 isn't plain r²SCAN's, whose self-interaction tends to spread a carrier. The trapped hole's energy is taken from its orbital, as calculated in the same structure without that carrier.", "At a charge of −1, it has 3 S at 2.35 to 2.42 Å, where As had 3 S at 2.25 to 2.30 Å. At a charge of 0, with one unpaired electron and 46% of the atoms' spin on one Ge, it has 3 S at 2.25 to 2.29 Å, where As had 3 S at 2.25 to 2.30 Å. At a charge of +1, it has 4 S at 2.19 to 2.39 Å, where As had 3 S at 2.25 to 2.30 Å, and lies 0.6 Å off the site, and one S atom has moved 0.9 Å towards the defect's site.", "With self-interaction taken out, the study in r²SCAN traps a hole 1.09 eV from the valence-band top, at a charge of 0. Methods can differ by half an eV or more on such a carrier, even on one structure.", "The charge 0 is stable by only 0.05 eV, which is within this method's error, so it may not be stable at all. HSE06 often makes so wide a gap too narrow, by a few tenths of an eV or, in the widest, by over 2 eV, so levels may lie further from one edge or both than is given, and one just inside the true gap may be missed."]}, "run_times": {"this_property": ["Our DFT code, r²SCAN single point (20 atoms, 20 k-points): 9 s on 4 vCPUs (AMD EPYC).", "Our DFT code, r²SCAN single point (20 atoms, 84 k-points): 10 s on 16 vCPUs (AMD EPYC).", "Our DFT code, r²SCAN single point with band energies, 4 runs (20 atoms): from 6 s (20 k-points, bands at 37 k-points) to 14 s (20 k-points, bands at 72 k-points) on 16 vCPUs (AMD EPYC), summing to 38 s.", "Our DFT code, HSE06 single point with band energies (20 atoms, 24 k-points, bands at 1 k-point): 3.0 min on 16 vCPUs (AMD EPYC).", "Our DFT code, r²SCAN DFPT Γ-point phonons, permittivity and Born charges with their ground state (20 atoms, 45 k-points, 45-point k-mesh for the density and further k-points of its own for the field's response): 2.1 min on 16 vCPUs (AMD EPYC).", "pydefect, finite-size charge corrections, 16 runs: 2 to 4 s each on 4 vCPUs, summing to 42 s.", "Its runs, timed or not, include those on the perfect crystal, and the semilocal search for the defect's structures."]}}